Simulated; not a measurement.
{"formula": "RbMgScF6", "space_group": "Imma", "property": "refractive index and optical absorption", "method": {"name": "r²SCAN by independent particles, moved to HSE06's gap, without excitons, local fields, phonons or spin–orbit coupling", "program": "dft", "known_error": "In our tests on 54 crystals with direct gaps over 1.2 eV, it missed the refractive index measured below the gap by 3% on average, while Abbe numbers were about a quarter too high, and absorption near the edge was often only half the measured."}, "notes": ["The onsets rest on HSE06's gap, which is too narrow in such halides, and leave out excitons, which lower a real edge and so take back part of that error. In our tests on five, that gap lay from 1.5 eV under the measured edge of absorption to 0.3 above it.", "Coordinates of k are in the reciprocal axes of the conventional cell.", "The remaining notes are on the crystal's structure and ground state.", "The gap of a halide in r²SCAN is typically 25 to 35% too narrow, by our tests."], "values": {"refractive_index_at_long_wavelengths": 1.4, "electronic_permittivity": 1.97, "refractive_index_at_589_nm": 1.41, "refractive_index_at_589_nm_by_polarisation": {"along a": 1.42, "along b": 1.4, "along c": 1.41}, "birefringence_at_long_wavelengths": 0.017, "birefringence_at_589_nm": 0.018, "abbe_number": 89, "onset_of_direct_absorption_at_1_per_μm_eV": 8.58, "onset_above_band_gap_eV": 0.28, "onset_of_direct_absorption_at_10_per_μm_eV": 9.16, "direct_absorption_at_589_nm_per_μm": 0, "efficiency_of_an_ideal_solar_cell_0.5_μm_thick_by_direct_absorption_percent": 0.0}, "structure": {"cell": {"a": 7.288, "b": 7.575, "c": 10.54}, "sites": [["Rb", "4e", 0, 0.25, 0.5766], ["Mg", "4c", 0.25, 0.25, 0.25], ["Sc", "4a", 0, 0, 0], ["F", "4e", 0, 0.25, 0.3085], ["F", "4e", 0, 0.25, 0.9272], ["F", "16j", 0.2012, 0.0633, 0.1203]], "relaxed_in": "r²SCAN", "starting_structure": "a calculated one from the Alexandria database"}, "ground_state": {"method": "r²SCAN", "program": "dft", "energy_above_hull_meV_per_atom": 21, "magnetic_order": "none"}, "notes_on_the_results": {"notes": ["Every transition is moved up by 1.46 eV, which makes the least direct gap 8.45 eV, as in HSE06. The band gap in HSE06 is 8.30 eV, and without phonons nothing is absorbed between the two.", "The transition across r²SCAN's least direct gap, at the zone-boundary point k = (0, 0, 1), is forbidden or nearly so: its Kane energy 2|p|²/m is under 0.01 eV. The first transition at that point whose mean Kane energy is 1 eV or more lies 2.23 eV higher.", "Some polarisation reaches 1 per μm at 8.57 eV, and at 8.73 eV all of them do, a spread of 0.16 eV. By axis, it is first reached at 8.57 eV along a, 8.60 eV along b and 8.69 eV along c. In between, the strongest absorption falls back to 1.1 per μm, at 8.69 eV.", "Up to 15 eV, the mean ε₂, smoothed by 0.1 eV, has peaks of 1.7 at 10.1 eV, 1.6 at 11.8 eV and 1.9 at 12.5 eV."]}, "run_times": {"this_property": ["HSE06 single point with band energies (18 atoms, 3×3×3 k-mesh, bands at 6 k-points): 25 s on 16 vCPUs (Intel Xeon).", "r²SCAN single point with independent-particle optics (18 atoms, 72 k-points, 36-point k-mesh for the optics, 151 bands, k·p interpolation between the k-points): 2.3 min on 4 vCPUs (Intel Xeon).", "r²SCAN single point with independent-particle optics (18 atoms, 72 k-points, 1 k-point for the optics, 54 empty bands): 48 s on 4 vCPUs (Intel Xeon).", "Together these used 19 vCPU-minutes."]}}